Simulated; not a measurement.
{"material": "amorphous Al₀.₈In₀.₂O₁.₅ on 4H-SiC", "family": "amorphous insulators on GaN and silicon carbide", "design": {"channel": "4H-SiC", "host": "Al", "guest": "In", "share": 0.2, "nitrogen": 0}, "what": "one periodic stack of amorphous Al₀.₈In₀.₂O₁.₅ and 4H-SiC(0001), with two interfaces", "formula": "Al37In9C120H24O81Si120", "method": "Quenched from the melt with the learned potential PET-MAD, and partly relaxed in r²SCAN with the channel's inner planes held. The barriers use this stack's line-up, HSE06 edges for the channel, and dielectric-dependent PBE0 edges for the vibrating glass. The channel is two mirrored halves, whose backs are capped with hydrogen and face each other across a gap.", "check_against_measurements": {"summary": "Barriers for holes were compared with 18 photoemission values from three groups, mostly of simple oxides on GaN. A change of insulator within one group's values was 0.63 eV off, against 1.03 eV for predicting no change, but among the metal oxides alone it was hardly better than predicting no change. Barriers for electrons failed the same check (1.6 eV off, no better than no change), and oxynitrides, the interface's own dipole and the other properties are unchecked.", "properties": {"barrier for holes": {"bar": "missed, with an error in a change of 0.63 eV, where 0.5 was allowed and predicting no change gives 1.03", "least_change_taken_as_resolved": "0.65 eV"}}, "failed": {"barrier for electrons": "an error in a change of 1.63 eV, against a bar of 0.50 and 1.60 for predicting no change"}}, "known_limit": "Against 12 measured cases on GaN and SiC, ten of this method's conduction edges were within about 0.8 eV, as often high as low. MgO's was about 3 eV too low, and that of an oxide of Al and Ti 1.5 eV too high. So a change in the barrier for electrons between insulators was no better than predicting none.", "caveats": ["By our own rule, a cell is partly crystallised if its cations' strongest Bragg peak is over half a perfect crystal's. Glassy ones have 0.15 to 0.4 of it, and some lie between.", "The hybrid's gaps of these glasses can miss those of real films by about 2 eV either way. Silica's is 9.9 eV against a measured 8.9 (Afanas'ev and Stesmans, 2000), and MgO's barriers on GaN are 2.3 eV for holes and 0.1 for electrons, against a measured 1.2 and 2.8 (Supardan and colleagues, 2019)."], "against_photoemission": "This very pair wasn't compared. In the check's Al₂O₃ on 4H-SiC, the insulator's conduction edge over the channel's valence edge is 0.82 eV below one group's measured value, and the barrier for holes is 0.71 eV above one group's measured value. This design may miss by another amount.", "quench_ps": 13.8, "partly_crystallised": false, "strongest_bragg_peak_of_the_cations": 0.189, "barriers_ev": {"electrons": -0.71, "holes": 3.147}, "r2scan_gap_at_one_k_point_ev": 1.659, "largest_force_left_ev_angstrom": 0.065, "structure_from_learned_potential": {"lattice_angstrom": [[9.228, 5.328, 0.0], [-9.228, 5.328, 0.0], [0.0, 0.0, 44.916]], "sites_fractional": [["Si", 0.9991, 0.5035, 0.6113], ["Si", 0.1657, 0.8355, 0.6107], ["Si", 0.0015, 0.0059, 0.6104], ["Si", 0.1669, 0.3396, 0.6107], ["Si", 0.3313, 0.6748, 0.6103], ["Si", 0.333, 0.1747, 0.6107], ["Si", 0.5018, 0.507, 0.6089], ["Si", 0.6631, 0.8363, 0.61], ["Si", 0.5012, 0.002, 0.6098], ["Si", 0.661, 0.3373, 0.6103], ["Si", 0.8309, 0.6739, 0.612], ["Si", 0.8303, 0.1714, 0.611], ["C", 0.1648, 0.67, 0.5959], ["C", 0.3329, 0.0039, 0.5976], ["C", 0.1655, 0.1714, 0.5962], ["C", 0.3335, 0.5073, 0.5968], ["C", 0.4988, 0.836, 0.5954], ["C", 0.4982, 0.3388, 0.5951], ["C", 0.6672, 0.6729, 0.5957], ["C", 0.8323, 0.0038, 0.5973], ["C", 0.6653, 0.1715, 0.5964], ["C", 0.8315, 0.5048, 0.5979], ["C", 0.0003, 0.8378, 0.5971], ["C", 0.9979, 0.3362, 0.5968], ["Si", 0.1663, 0.6671, 0.5542], ["Si", 0.3331, 0.0006, 0.5547], ["Si", 0.1665, 0.1675, 0.5543], ["Si", 0.3332, 0.5013, 0.5544], ["Si", 0.4996, 0.8333, 0.5538], ["Si", 0.4996, 0.3341, 0.5538], ["Si", 0.667, 0.6677, 0.554], ["Si", 0.8332, 0.0007, 0.5546], ["Si", 0.6666, 0.1677, 0.5543], ["Si", 0.833, 0.501, 0.555], ["Si", 1.0, 0.8338, 0.5546], ["Si", 0.9994, 0.3337, 0.5546], ["C", 0.1667, 0.5, 0.5402], ["C", 0.3333, 0.8333, 0.5402], ["C", 0.1667, 1.0, 0.5402], ["C", 0.3333, 0.3333, 0.5402], ["C", 0.5, 0.6667, 0.5402], ["C", 0.5, 0.1667, 0.5402], ["C", 0.6667, 0.5, 0.5402], ["C", 0.8333, 0.8333, 0.5402], ["C", 0.6667, 1.0, 0.5402], ["C", 0.8333, 0.3333, 0.5402], ["C", 0.0, 0.6667, 0.5402], ["C", 0.0, 0.1667, 0.5402], ["Si", 0.1667, 0.5, 0.498], ["Si", 0.3333, 0.8333, 0.498], ["Si", 0.1667, 1.0, 0.498], ["Si", 0.3333, 0.3333, 0.498], ["Si", 0.5, 0.6667, 0.498], ["Si", 0.5, 0.1667, 0.498], ["Si", 0.6667, 0.5, 0.498], ["Si", 0.8333, 0.8333, 0.498], ["Si", 0.6667, 1.0, 0.498], ["Si", 0.8333, 0.3333, 0.498], ["Si", 0.0, 0.6667, 0.498], ["Si", 0.0, 0.1667, 0.498], ["C", 0.1667, 0.6667, 0.484], ["C", 0.3333, 0.0, 0.484], ["C", 0.1667, 0.1667, 0.484], ["C", 0.3333, 0.5, 0.484], ["C", 0.5, 0.8333, 0.484], ["C", 0.5, 0.3333, 0.484], ["C", 0.6667, 0.6667, 0.484], ["C", 0.8333, 0.0, 0.484], ["C", 0.6667, 0.1667, 0.484], ["C", 0.8333, 0.5, 0.484], ["C", 0.0, 0.8333, 0.484], ["C", 0.0, 0.3333, 0.484], ["Si", 0.1667, 0.6667, 0.4419], ["Si", 0.3333, 0.0, 0.4419], ["Si", 0.1667, 0.1667, 0.4419], ["Si", 0.3333, 0.5, 0.4419], ["Si", 0.5, 0.8333, 0.4419], ["Si", 0.5, 0.3333, 0.4419], ["Si", 0.6667, 0.6667, 0.4419], ["Si", 0.8333, 0.0, 0.4419], ["Si", 0.6667, 0.1667, 0.4419], ["Si", 0.8333, 0.5, 0.4419], ["Si", 0.0, 0.8333, 0.4419], ["Si", 0.0, 0.3333, 0.4419], ["C", 1.0, 0.5, 0.4281], ["C", 0.1667, 0.8333, 0.4281], ["C", 0.0, 0.0, 0.4281], ["C", 0.1667, 0.3333, 0.4281], ["C", 0.3333, 0.6667, 0.4281], ["C", 0.3333, 0.1667, 0.4281], ["C", 0.5, 0.5, 0.4281], ["C", 0.6667, 0.8333, 0.4281], ["C", 0.5, 1.0, 0.4281], ["C", 0.6667, 0.3333, 0.4281], ["C", 0.8333, 0.6667, 0.4281], ["C", 0.8333, 0.1667, 0.4281], ["Si", 1.0, 0.5, 0.3859], ["Si", 0.1667, 0.8333, 0.3859], ["Si", 0.0, 0.0, 0.3859], ["Si", 0.1667, 0.3333, 0.3859], ["Si", 0.3333, 0.6667, 0.3859], ["Si", 0.3333, 0.1667, 0.3859], ["Si", 0.5, 0.5, 0.3859], ["Si", 0.6667, 0.8333, 0.3859], ["Si", 0.5, 1.0, 0.3859], ["Si", 0.6667, 0.3333, 0.3859], ["Si", 0.8333, 0.6667, 0.3859], ["Si", 0.8333, 0.1667, 0.3859], ["C", 0.1667, 0.6667, 0.3719], ["C", 0.3333, 0.0, 0.3719], ["C", 0.1667, 0.1667, 0.3719], ["C", 0.3333, 0.5, 0.3719], ["C", 0.5, 0.8333, 0.3719], ["C", 0.5, 0.3333, 0.3719], ["C", 0.6667, 0.6667, 0.3719], ["C", 0.8333, 0.0, 0.3719], ["C", 0.6667, 0.1667, 0.3719], ["C", 0.8333, 0.5, 0.3719], ["C", 0.0, 0.8333, 0.3719], ["C", 0.0, 0.3333, 0.3719], ["H", 0.1667, 0.6667, 0.348], ["H", 0.3333, 0.0, 0.348], ["H", 0.1667, 0.1667, 0.348], ["H", 0.3333, 0.5, 0.348], ["H", 0.5, 0.8333, 0.348], ["H", 0.5, 0.3333, 0.348], ["H", 0.6667, 0.6667, 0.348], ["H", 0.8333, 0.0, 0.348], ["H", 0.6667, 0.1667, 0.348], ["H", 0.8333, 0.5, 0.348], ["H", 0.0, 0.8333, 0.348], ["H", 0.0, 0.3333, 0.348], ["Si", 0.0017, 0.4975, 0.9994], ["Si", 0.1681, 0.8318, 0.0013], ["Si", 0.9985, 0.9999, 0.9993], ["Si", 0.169, 0.3306, 0.9985], ["Si", 0.3364, 0.667, 0.9996], ["Si", 0.3296, 0.1636, 0.0001], ["Si", 0.5023, 0.5027, 0.0], ["Si", 0.6716, 0.8365, 0.0004], ["Si", 0.5005, 0.9984, 0.0018], ["Si", 0.6673, 0.333, 0.9992], ["Si", 0.841, 0.6657, 0.9987], ["Si", 0.8311, 0.1616, 0.9987], ["C", 0.1688, 0.6655, 0.0139], ["C", 0.3332, 0.9983, 0.0149], ["C", 0.1656, 0.1648, 0.0141], ["C", 0.3348, 0.4996, 0.0136], ["C", 0.5028, 0.833, 0.0145], ["C", 0.4998, 0.3336, 0.0128], ["C", 0.6725, 0.6676, 0.013], ["C", 0.834, 0.0001, 0.0147], ["C", 0.6674, 0.1673, 0.0136], ["C", 0.8342, 0.4982, 0.0137], ["C", 0.0018, 0.8328, 0.0135], ["C", 1.0, 0.33, 0.0125], ["Si", 0.1671, 0.6664, 0.056], ["Si", 0.3329, 0.9995, 0.0565], ["Si", 0.1662, 0.1664, 0.0558], ["Si", 0.3334, 0.4997, 0.0557], ["Si", 0.5006, 0.8331, 0.0562], ["Si", 0.4999, 0.3336, 0.0556], ["Si", 0.6681, 0.6669, 0.0557], ["Si", 0.8335, 0.0003, 0.0561], ["Si", 0.6674, 0.1672, 0.0559], ["Si", 0.8333, 0.4997, 0.0558], ["Si", 1.0, 0.8331, 0.0558], ["Si", 0.9999, 0.3324, 0.0552], ["C", 0.1667, 0.5, 0.07], ["C", 0.3333, 0.8333, 0.07], ["C", 0.1667, 1.0, 0.07], ["C", 0.3333, 0.3333, 0.07], ["C", 0.5, 0.6667, 0.07], ["C", 0.5, 0.1667, 0.07], ["C", 0.6667, 0.5, 0.07], ["C", 0.8333, 0.8333, 0.07], ["C", 0.6667, 1.0, 0.07], ["C", 0.8333, 0.3333, 0.07], ["C", 0.0, 0.6667, 0.07], ["C", 0.0, 0.1667, 0.07], ["Si", 0.1667, 0.5, 0.1121], ["Si", 0.3333, 0.8333, 0.1121], ["Si", 0.1667, 1.0, 0.1121], ["Si", 0.3333, 0.3333, 0.1121], ["Si", 0.5, 0.6667, 0.1121], ["Si", 0.5, 0.1667, 0.1121], ["Si", 0.6667, 0.5, 0.1121], ["Si", 0.8333, 0.8333, 0.1121], ["Si", 0.6667, 1.0, 0.1121], ["Si", 0.8333, 0.3333, 0.1121], ["Si", 0.0, 0.6667, 0.1121], ["Si", 0.0, 0.1667, 0.1121], ["C", 0.1667, 0.6667, 0.1262], ["C", 0.3333, 0.0, 0.1262], ["C", 0.1667, 0.1667, 0.1262], ["C", 0.3333, 0.5, 0.1262], ["C", 0.5, 0.8333, 0.1262], ["C", 0.5, 0.3333, 0.1262], ["C", 0.6667, 0.6667, 0.1262], ["C", 0.8333, 0.0, 0.1262], ["C", 0.6667, 0.1667, 0.1262], ["C", 0.8333, 0.5, 0.1262], ["C", 0.0, 0.8333, 0.1262], ["C", 0.0, 0.3333, 0.1262], ["Si", 0.1667, 0.6667, 0.1682], ["Si", 0.3333, 0.0, 0.1682], ["Si", 0.1667, 0.1667, 0.1682], ["Si", 0.3333, 0.5, 0.1682], ["Si", 0.5, 0.8333, 0.1682], ["Si", 0.5, 0.3333, 0.1682], ["Si", 0.6667, 0.6667, 0.1682], ["Si", 0.8333, 0.0, 0.1682], ["Si", 0.6667, 0.1667, 0.1682], ["Si", 0.8333, 0.5, 0.1682], ["Si", 0.0, 0.8333, 0.1682], ["Si", 0.0, 0.3333, 0.1682], ["C", 1.0, 0.5, 0.1821], ["C", 0.1667, 0.8333, 0.1821], ["C", 0.0, 0.0, 0.1821], ["C", 0.1667, 0.3333, 0.1821], ["C", 0.3333, 0.6667, 0.1821], ["C", 0.3333, 0.1667, 0.1821], ["C", 0.5, 0.5, 0.1821], ["C", 0.6667, 0.8333, 0.1821], ["C", 0.5, 1.0, 0.1821], ["C", 0.6667, 0.3333, 0.1821], ["C", 0.8333, 0.6667, 0.1821], ["C", 0.8333, 0.1667, 0.1821], ["Si", 1.0, 0.5, 0.2242], ["Si", 0.1667, 0.8333, 0.2242], ["Si", 0.0, 0.0, 0.2242], ["Si", 0.1667, 0.3333, 0.2242], ["Si", 0.3333, 0.6667, 0.2242], ["Si", 0.3333, 0.1667, 0.2242], ["Si", 0.5, 0.5, 0.2242], ["Si", 0.6667, 0.8333, 0.2242], ["Si", 0.5, 1.0, 0.2242], ["Si", 0.6667, 0.3333, 0.2242], ["Si", 0.8333, 0.6667, 0.2242], ["Si", 0.8333, 0.1667, 0.2242], ["C", 0.1667, 0.6667, 0.2383], ["C", 0.3333, 0.0, 0.2383], ["C", 0.1667, 0.1667, 0.2383], ["C", 0.3333, 0.5, 0.2383], ["C", 0.5, 0.8333, 0.2383], ["C", 0.5, 0.3333, 0.2383], ["C", 0.6667, 0.6667, 0.2383], ["C", 0.8333, 0.0, 0.2383], ["C", 0.6667, 0.1667, 0.2383], ["C", 0.8333, 0.5, 0.2383], ["C", 0.0, 0.8333, 0.2383], ["C", 0.0, 0.3333, 0.2383], ["H", 0.1667, 0.6667, 0.2621], ["H", 0.3333, 0.0, 0.2621], ["H", 0.1667, 0.1667, 0.2621], ["H", 0.3333, 0.5, 0.2621], ["H", 0.5, 0.8333, 0.2621], ["H", 0.5, 0.3333, 0.2621], ["H", 0.6667, 0.6667, 0.2621], ["H", 0.8333, 0.0, 0.2621], ["H", 0.6667, 0.1667, 0.2621], ["H", 0.8333, 0.5, 0.2621], ["H", 0.0, 0.8333, 0.2621], ["H", 0.0, 0.3333, 0.2621], ["Al", 0.4871, 0.5456, 0.7203], ["O", 0.9362, 0.5646, 0.7955], ["In", 0.6452, 0.1549, 0.9345], ["O", 0.2329, 0.2259, 0.7593], ["In", 0.0452, 0.8812, 0.6793], ["O", 0.463, 0.4751, 0.8564], ["O", 0.5675, 0.8811, 0.8604], ["O", 0.3054, 0.6094, 0.8679], ["O", 0.9818, 0.1472, 0.9159], ["O", 0.1682, 0.4217, 0.9035], ["O", 0.7342, 0.4129, 0.8468], ["O", 0.0078, 0.0106, 0.6476], ["Al", 0.301, 0.4267, 0.8748], ["O", 0.1018, 0.6666, 0.9094], ["O", 0.0544, 0.5426, 0.7459], ["Al", 0.7466, 0.4102, 0.8841], ["Al", 0.4397, 0.9672, 0.7366], ["Al", 0.3995, 0.1999, 0.8952], ["O", 0.637, 0.5422, 0.6973], ["Al", 0.8476, 0.989, 0.9387], ["O", 0.4993, 0.2488, 0.6963], ["O", 0.8835, 0.2701, 0.7526], ["O", 0.8584, 0.1503, 0.8541], ["O", 0.7602, 0.799, 0.8578], ["O", 0.3275, 0.5235, 0.7459], ["Al", 0.0114, 0.3249, 0.8336], ["O", 0.0146, 0.515, 0.6472], ["Al", 0.5075, 0.6863, 0.9468], ["O", 0.4953, 0.3795, 0.7418], ["O", 0.6646, 0.3337, 0.9623], ["O", 0.8613, 0.295, 0.8091], ["O", 0.7167, 0.9247, 0.807], ["Al", 0.3867, 0.0266, 0.8318], ["Al", 0.4875, 0.8218, 0.6707], ["O", 0.1721, 0.8319, 0.9629], ["O", 0.5148, 0.6908, 0.6923], ["Al", 0.4047, 0.747, 0.8436], ["O", 0.2097, 0.5701, 0.695], ["O", 0.8079, 0.134, 0.9625], ["O", 0.0376, 0.2825, 0.6993], ["Al", 0.8134, 0.8363, 0.8196], ["O", 0.5194, 0.5141, 0.6457], ["O", 0.3006, 0.8309, 0.8321], ["O", 0.3406, 0.1961, 0.6463], ["Al", 0.9709, 0.417, 0.7787], ["O", 0.7797, 0.3624, 0.7024], ["O", 0.8595, 0.9822, 0.7493], ["Al", 0.6987, 0.2886, 0.8197], ["O", 0.7856, 0.5232, 0.7459], ["O", 0.5782, 0.3394, 0.9031], ["O", 0.8166, 0.167, 0.6476], ["Al", 0.4332, 0.257, 0.7764], ["O", 0.1813, 0.3274, 0.9631], ["Al", 0.6634, 0.8335, 0.8894], ["O", 0.67, 0.8353, 0.9632], ["O", 0.2929, 0.2804, 0.9025], ["Al", 0.2048, 0.4036, 0.6827], ["O", 0.3278, 0.6998, 0.6473], ["Al", 0.1453, 0.6582, 0.6682], ["Al", 0.8599, 0.1682, 0.8934], ["Al", 0.8727, 0.7631, 0.8829], ["O", 0.8152, 0.5889, 0.8994], ["O", 0.3298, 0.1081, 0.8041], ["O", 0.0554, 0.7046, 0.6989], ["O", 0.7087, 0.6448, 0.8059], ["Al", 0.7726, 0.0828, 0.7468], ["O", 0.8037, 0.2948, 0.9016], ["Al", 0.652, 0.4077, 0.7182], ["O", 0.8615, 0.6588, 0.9613], ["O", 0.6203, 0.6957, 0.7465], ["O", 0.6337, 0.3276, 0.6465], ["O", 0.5144, 0.9864, 0.6459], ["Al", 0.8995, 0.3082, 0.7138], ["O", 0.3401, 0.7848, 0.7506], ["Al", 0.1564, 0.2821, 0.926], ["In", 0.6263, 0.1606, 0.676], ["In", 0.0715, 0.0127, 0.7585], ["O", 0.3192, 0.1408, 0.9644], ["O", 0.4697, 0.9387, 0.6992], ["O", 0.9983, 0.9641, 0.8065], ["In", 0.9012, 0.0758, 0.6773], ["O", 0.9478, 0.7925, 0.7461], ["O", 0.1732, 0.35, 0.6463], ["Al", 0.7957, 0.8095, 0.7327], ["O", 0.6451, 0.8252, 0.6472], ["Al", 0.691, 0.0213, 0.8361], ["O", 0.5796, 0.1016, 0.8286], ["O", 0.7653, 0.11, 0.7072], ["Al", 0.1445, 0.5578, 0.8888], ["O", 0.0118, 0.8092, 0.8566], ["O", 0.1204, 0.4035, 0.7949], ["O", 0.5955, 0.0011, 0.759], ["Al", 0.4795, 0.3488, 0.6654], ["O", 0.1586, 0.8207, 0.6479], ["O", 0.0327, 0.483, 0.8552], ["Al", 0.5157, 0.543, 0.8214], ["O", 0.6248, 0.3429, 0.7907], ["O", 0.827, 0.848, 0.6941], ["Al", 0.031, 0.6619, 0.944], ["Al", 0.3296, 0.9962, 0.9491], ["O", 0.5388, 0.681, 0.9099], ["O", 0.8209, 0.694, 0.6478], ["Al", 0.7573, 0.5315, 0.7848], ["Al", 0.3385, 0.209, 0.7201], ["O", 0.4074, 0.4022, 0.7962], ["In", 0.6643, 0.5092, 0.9353], ["O", 0.1585, 0.0507, 0.7115], ["O", 0.9786, 0.9938, 0.9639], ["O", 0.4852, 0.9975, 0.9652], ["In", 0.0537, 0.6714, 0.8344], ["O", 0.3967, 0.1046, 0.7465], ["O", 0.5149, 0.5284, 0.9625], ["O", 0.3325, 0.1038, 0.8609], ["O", 0.4501, 0.6689, 0.8129], ["O", 0.4148, 0.0641, 0.9154], ["Al", 0.9671, 0.6424, 0.7336], ["Al", 0.6666, 0.6838, 0.6697], ["In", 0.5309, 0.79, 0.7742], ["O", 0.3558, 0.675, 0.9636], ["O", 0.3467, 0.3744, 0.6965], ["O", 0.7108, 0.0069, 0.9101], ["O", 0.0093, 0.5125, 0.9637], ["Al", 0.2627, 0.3943, 0.7755], ["Al", 0.2374, 0.6162, 0.7333], ["O", 0.8308, 0.8536, 0.9107], ["In", 0.1724, 0.1147, 0.8339], ["O", 0.1534, 0.2916, 0.8477]]}, "structure_after_r2scan": {"lattice_angstrom": [[9.228, 5.328, 0.0], [-9.228, 5.328, 0.0], [0.0, 0.0, 44.916]], "sites_fractional": [["Si", 0.9993, 0.5017, 0.6112], ["Si", 0.1658, 0.8333, 0.6106], ["Si", 0.0017, 0.004, 0.6102], ["Si", 0.167, 0.3376, 0.6105], ["Si", 0.3311, 0.6722, 0.6101], ["Si", 0.3326, 0.1724, 0.6104], ["Si", 0.5017, 0.5046, 0.6088], ["Si", 0.6629, 0.834, 0.6099], ["Si", 0.5008, 0.9995, 0.6097], ["Si", 0.661, 0.335, 0.6101], ["Si", 0.8309, 0.6716, 0.6118], ["Si", 0.8306, 0.1696, 0.6108], ["C", 0.1648, 0.6681, 0.5959], ["C", 0.3329, 0.0021, 0.5976], ["C", 0.1655, 0.1697, 0.5961], ["C", 0.3337, 0.5052, 0.5969], ["C", 0.4986, 0.8339, 0.5954], ["C", 0.4982, 0.3368, 0.595], ["C", 0.6669, 0.6709, 0.5957], ["C", 0.8322, 0.0018, 0.5974], ["C", 0.6652, 0.1694, 0.5964], ["C", 0.8315, 0.5028, 0.5979], ["C", 0.0002, 0.8358, 0.5971], ["C", 0.9982, 0.3346, 0.5968], ["Si", 0.1663, 0.6668, 0.5541], ["Si", 0.3331, 0.0003, 0.5547], ["Si", 0.1664, 0.1672, 0.5542], ["Si", 0.3333, 0.5011, 0.5543], ["Si", 0.4996, 0.8329, 0.5538], ["Si", 0.4996, 0.3339, 0.5537], ["Si", 0.6669, 0.6673, 0.554], ["Si", 0.8333, 0.0003, 0.5545], ["Si", 0.6666, 0.1674, 0.5542], ["Si", 0.833, 0.5006, 0.5549], ["Si", 0.0001, 0.8335, 0.5545], ["Si", 0.9994, 0.3333, 0.5546], ["C", 0.1667, 0.5, 0.5402], ["C", 0.3333, 0.8333, 0.5402], ["C", 0.1667, 1.0, 0.5402], ["C", 0.3333, 0.3333, 0.5402], ["C", 0.5, 0.6667, 0.5402], ["C", 0.5, 0.1667, 0.5402], ["C", 0.6667, 0.5, 0.5402], ["C", 0.8333, 0.8333, 0.5402], ["C", 0.6667, 1.0, 0.5402], ["C", 0.8333, 0.3333, 0.5402], ["C", 0.0, 0.6667, 0.5402], ["C", 0.0, 0.1667, 0.5402], ["Si", 0.1667, 0.5, 0.498], ["Si", 0.3333, 0.8333, 0.498], ["Si", 0.1667, 1.0, 0.498], ["Si", 0.3333, 0.3333, 0.498], ["Si", 0.5, 0.6667, 0.498], ["Si", 0.5, 0.1667, 0.498], ["Si", 0.6667, 0.5, 0.498], ["Si", 0.8333, 0.8333, 0.498], ["Si", 0.6667, 1.0, 0.498], ["Si", 0.8333, 0.3333, 0.498], ["Si", 0.0, 0.6667, 0.498], ["Si", 0.0, 0.1667, 0.498], ["C", 0.1667, 0.6667, 0.484], ["C", 0.3333, 0.0, 0.484], ["C", 0.1667, 0.1667, 0.484], ["C", 0.3333, 0.5, 0.484], ["C", 0.5, 0.8333, 0.484], ["C", 0.5, 0.3333, 0.484], ["C", 0.6667, 0.6667, 0.484], ["C", 0.8333, 0.0, 0.484], ["C", 0.6667, 0.1667, 0.484], ["C", 0.8333, 0.5, 0.484], ["C", 0.0, 0.8333, 0.484], ["C", 0.0, 0.3333, 0.484], ["Si", 0.1667, 0.6667, 0.4419], ["Si", 0.3333, 0.0, 0.4419], ["Si", 0.1667, 0.1667, 0.4419], ["Si", 0.3333, 0.5, 0.4419], ["Si", 0.5, 0.8333, 0.4419], ["Si", 0.5, 0.3333, 0.4419], ["Si", 0.6667, 0.6667, 0.4419], ["Si", 0.8333, 0.0, 0.4419], ["Si", 0.6667, 0.1667, 0.4419], ["Si", 0.8333, 0.5, 0.4419], ["Si", 0.0, 0.8333, 0.4419], ["Si", 0.0, 0.3333, 0.4419], ["C", 1.0, 0.5, 0.4281], ["C", 0.1667, 0.8333, 0.4281], ["C", 0.0, 0.0, 0.4281], ["C", 0.1667, 0.3333, 0.4281], ["C", 0.3333, 0.6667, 0.4281], ["C", 0.3333, 0.1667, 0.4281], ["C", 0.5, 0.5, 0.4281], ["C", 0.6667, 0.8333, 0.4281], ["C", 0.5, 1.0, 0.4281], ["C", 0.6667, 0.3333, 0.4281], ["C", 0.8333, 0.6667, 0.4281], ["C", 0.8333, 0.1667, 0.4281], ["Si", 1.0, 0.5, 0.3859], ["Si", 0.1667, 0.8333, 0.3859], ["Si", 0.0, 0.0, 0.3859], ["Si", 0.1667, 0.3333, 0.3859], ["Si", 0.3333, 0.6667, 0.3859], ["Si", 0.3333, 0.1667, 0.3859], ["Si", 0.5, 0.5, 0.3859], ["Si", 0.6667, 0.8333, 0.3859], ["Si", 0.5, 1.0, 0.3859], ["Si", 0.6667, 0.3333, 0.3859], ["Si", 0.8333, 0.6667, 0.3859], ["Si", 0.8333, 0.1667, 0.3859], ["C", 0.1667, 0.6667, 0.3719], ["C", 0.3333, 0.0, 0.3719], ["C", 0.1667, 0.1667, 0.3719], ["C", 0.3333, 0.5, 0.3719], ["C", 0.5, 0.8333, 0.3719], ["C", 0.5, 0.3333, 0.3719], ["C", 0.6667, 0.6667, 0.3719], ["C", 0.8333, 0.0, 0.3719], ["C", 0.6667, 0.1667, 0.3719], ["C", 0.8333, 0.5, 0.3719], ["C", 0.0, 0.8333, 0.3719], ["C", 0.0, 0.3333, 0.3719], ["H", 0.1667, 0.6667, 0.348], ["H", 0.3333, 0.0, 0.348], ["H", 0.1667, 0.1667, 0.348], ["H", 0.3333, 0.5, 0.348], ["H", 0.5, 0.8333, 0.348], ["H", 0.5, 0.3333, 0.348], ["H", 0.6667, 0.6667, 0.348], ["H", 0.8333, 0.0, 0.348], ["H", 0.6667, 0.1667, 0.348], ["H", 0.8333, 0.5, 0.348], ["H", 0.0, 0.8333, 0.348], ["H", 0.0, 0.3333, 0.348], ["Si", 0.0013, 0.4956, 0.9995], ["Si", 0.167, 0.8295, 0.0014], ["Si", 0.9979, 0.9977, 0.9993], ["Si", 0.1683, 0.3287, 0.9984], ["Si", 0.336, 0.6652, 0.9996], ["Si", 0.329, 0.1617, 0.0], ["Si", 0.5014, 0.5003, 0.0001], ["Si", 0.6709, 0.8343, 0.0003], ["Si", 0.4997, 0.9963, 0.002], ["Si", 0.667, 0.3309, 0.9996], ["Si", 0.8403, 0.6637, 0.9988], ["Si", 0.8307, 0.1595, 0.9988], ["C", 0.1684, 0.6639, 0.0138], ["C", 0.3325, 0.9964, 0.0147], ["C", 0.1653, 0.1631, 0.0139], ["C", 0.3339, 0.4976, 0.0135], ["C", 0.5025, 0.8314, 0.0144], ["C", 0.4992, 0.3316, 0.0127], ["C", 0.6718, 0.6657, 0.0129], ["C", 0.8337, 0.9981, 0.0146], ["C", 0.667, 0.1652, 0.0136], ["C", 0.8338, 0.4964, 0.0138], ["C", 0.0013, 0.8313, 0.0134], ["C", 0.9997, 0.3283, 0.0123], ["Si", 0.1672, 0.6661, 0.056], ["Si", 0.3326, 0.9991, 0.0565], ["Si", 0.1661, 0.166, 0.0557], ["Si", 0.3332, 0.4993, 0.0557], ["Si", 0.5005, 0.8329, 0.0562], ["Si", 0.4996, 0.3332, 0.0556], ["Si", 0.6681, 0.6666, 0.0557], ["Si", 0.8334, 1.0, 0.0561], ["Si", 0.6673, 0.1668, 0.0559], ["Si", 0.8331, 0.4993, 0.0558], ["Si", 0.9999, 0.8329, 0.0558], ["Si", 0.9997, 0.332, 0.0552], ["C", 0.1667, 0.5, 0.07], ["C", 0.3333, 0.8333, 0.07], ["C", 0.1667, 1.0, 0.07], ["C", 0.3333, 0.3333, 0.07], ["C", 0.5, 0.6667, 0.07], ["C", 0.5, 0.1667, 0.07], ["C", 0.6667, 0.5, 0.07], ["C", 0.8333, 0.8333, 0.07], ["C", 0.6667, 1.0, 0.07], ["C", 0.8333, 0.3333, 0.07], ["C", 0.0, 0.6667, 0.07], ["C", 0.0, 0.1667, 0.07], ["Si", 0.1667, 0.5, 0.1121], ["Si", 0.3333, 0.8333, 0.1121], ["Si", 0.1667, 1.0, 0.1121], ["Si", 0.3333, 0.3333, 0.1121], ["Si", 0.5, 0.6667, 0.1121], ["Si", 0.5, 0.1667, 0.1121], ["Si", 0.6667, 0.5, 0.1121], ["Si", 0.8333, 0.8333, 0.1121], ["Si", 0.6667, 1.0, 0.1121], ["Si", 0.8333, 0.3333, 0.1121], ["Si", 0.0, 0.6667, 0.1121], ["Si", 0.0, 0.1667, 0.1121], ["C", 0.1667, 0.6667, 0.1262], ["C", 0.3333, 0.0, 0.1262], ["C", 0.1667, 0.1667, 0.1262], ["C", 0.3333, 0.5, 0.1262], ["C", 0.5, 0.8333, 0.1262], ["C", 0.5, 0.3333, 0.1262], ["C", 0.6667, 0.6667, 0.1262], ["C", 0.8333, 0.0, 0.1262], ["C", 0.6667, 0.1667, 0.1262], ["C", 0.8333, 0.5, 0.1262], ["C", 0.0, 0.8333, 0.1262], ["C", 0.0, 0.3333, 0.1262], ["Si", 0.1667, 0.6667, 0.1682], ["Si", 0.3333, 0.0, 0.1682], ["Si", 0.1667, 0.1667, 0.1682], ["Si", 0.3333, 0.5, 0.1682], ["Si", 0.5, 0.8333, 0.1682], ["Si", 0.5, 0.3333, 0.1682], ["Si", 0.6667, 0.6667, 0.1682], ["Si", 0.8333, 0.0, 0.1682], ["Si", 0.6667, 0.1667, 0.1682], ["Si", 0.8333, 0.5, 0.1682], ["Si", 0.0, 0.8333, 0.1682], ["Si", 0.0, 0.3333, 0.1682], ["C", 1.0, 0.5, 0.1821], ["C", 0.1667, 0.8333, 0.1821], ["C", 0.0, 0.0, 0.1821], ["C", 0.1667, 0.3333, 0.1821], ["C", 0.3333, 0.6667, 0.1821], ["C", 0.3333, 0.1667, 0.1821], ["C", 0.5, 0.5, 0.1821], ["C", 0.6667, 0.8333, 0.1821], ["C", 0.5, 1.0, 0.1821], ["C", 0.6667, 0.3333, 0.1821], ["C", 0.8333, 0.6667, 0.1821], ["C", 0.8333, 0.1667, 0.1821], ["Si", 1.0, 0.5, 0.2242], ["Si", 0.1667, 0.8333, 0.2242], ["Si", 0.0, 0.0, 0.2242], ["Si", 0.1667, 0.3333, 0.2242], ["Si", 0.3333, 0.6667, 0.2242], ["Si", 0.3333, 0.1667, 0.2242], ["Si", 0.5, 0.5, 0.2242], ["Si", 0.6667, 0.8333, 0.2242], ["Si", 0.5, 1.0, 0.2242], ["Si", 0.6667, 0.3333, 0.2242], ["Si", 0.8333, 0.6667, 0.2242], ["Si", 0.8333, 0.1667, 0.2242], ["C", 0.1667, 0.6667, 0.2383], ["C", 0.3333, 0.0, 0.2383], ["C", 0.1667, 0.1667, 0.2383], ["C", 0.3333, 0.5, 0.2383], ["C", 0.5, 0.8333, 0.2383], ["C", 0.5, 0.3333, 0.2383], ["C", 0.6667, 0.6667, 0.2383], ["C", 0.8333, 0.0, 0.2383], ["C", 0.6667, 0.1667, 0.2383], ["C", 0.8333, 0.5, 0.2383], ["C", 0.0, 0.8333, 0.2383], ["C", 0.0, 0.3333, 0.2383], ["H", 0.1667, 0.6667, 0.2621], ["H", 0.3333, 0.0, 0.2621], ["H", 0.1667, 0.1667, 0.2621], ["H", 0.3333, 0.5, 0.2621], ["H", 0.5, 0.8333, 0.2621], ["H", 0.5, 0.3333, 0.2621], ["H", 0.6667, 0.6667, 0.2621], ["H", 0.8333, 0.0, 0.2621], ["H", 0.6667, 0.1667, 0.2621], ["H", 0.8333, 0.5, 0.2621], ["H", 0.0, 0.8333, 0.2621], ["H", 0.0, 0.3333, 0.2621], ["Al", 0.4882, 0.54, 0.7201], ["O", 0.9349, 0.5558, 0.7956], ["In", 0.6445, 0.1493, 0.9355], ["O", 0.2349, 0.2201, 0.7594], ["In", 0.0435, 0.8745, 0.6784], ["O", 0.4592, 0.4673, 0.8563], ["O", 0.5648, 0.8726, 0.8604], ["O", 0.3008, 0.6002, 0.8677], ["O", 0.9786, 0.1391, 0.9159], ["O", 0.1645, 0.4115, 0.9032], ["O", 0.7279, 0.3982, 0.8468], ["O", 0.0084, 0.0072, 0.6474], ["Al", 0.2966, 0.4168, 0.8746], ["O", 0.0975, 0.6581, 0.9093], ["O", 0.0577, 0.5401, 0.7464], ["Al", 0.7412, 0.4006, 0.8842], ["Al", 0.4413, 0.9611, 0.7366], ["Al", 0.3966, 0.1913, 0.8952], ["O", 0.6385, 0.5378, 0.6973], ["Al", 0.8443, 0.9813, 0.9391], ["O", 0.5004, 0.2438, 0.6959], ["O", 0.884, 0.2664, 0.752], ["O", 0.8552, 0.1417, 0.8543], ["O", 0.7571, 0.7909, 0.8577], ["O", 0.3287, 0.517, 0.7458], ["Al", 0.0084, 0.3157, 0.8336], ["O", 0.0146, 0.5117, 0.6471], ["Al", 0.5062, 0.6811, 0.9468], ["O", 0.4958, 0.3724, 0.7414], ["O", 0.6651, 0.3296, 0.9624], ["O", 0.8608, 0.2862, 0.8087], ["O", 0.717, 0.9164, 0.8071], ["Al", 0.3855, 0.0182, 0.8313], ["Al", 0.4878, 0.8166, 0.6704], ["O", 0.1707, 0.8287, 0.9627], ["O", 0.5146, 0.6844, 0.6921], ["Al", 0.402, 0.7383, 0.8436], ["O", 0.2087, 0.5629, 0.6951], ["O", 0.806, 0.1293, 0.9625], ["O", 0.0378, 0.275, 0.6991], ["Al", 0.8142, 0.8285, 0.8197], ["O", 0.5208, 0.5101, 0.6457], ["O", 0.2986, 0.8224, 0.8316], ["O", 0.3397, 0.1928, 0.6461], ["Al", 0.9718, 0.4105, 0.7786], ["O", 0.7802, 0.3567, 0.702], ["O", 0.8619, 0.9775, 0.7491], ["Al", 0.6972, 0.2783, 0.8191], ["O", 0.787, 0.5175, 0.7457], ["O", 0.5743, 0.3317, 0.9036], ["O", 0.8165, 0.1637, 0.6477], ["Al", 0.4322, 0.2498, 0.776], ["O", 0.1795, 0.3239, 0.9629], ["Al", 0.6613, 0.8265, 0.8896], ["O", 0.6697, 0.8318, 0.963], ["O", 0.2872, 0.2691, 0.902], ["Al", 0.2047, 0.397, 0.6825], ["O", 0.3276, 0.6957, 0.6473], ["Al", 0.1462, 0.6533, 0.6679], ["Al", 0.8568, 0.1604, 0.8936], ["Al", 0.8683, 0.7539, 0.8829], ["O", 0.8093, 0.5796, 0.899], ["O", 0.3294, 0.1005, 0.8037], ["O", 0.0575, 0.7004, 0.699], ["O", 0.708, 0.6363, 0.806], ["Al", 0.7748, 0.0783, 0.7466], ["O", 0.7994, 0.2864, 0.9017], ["Al", 0.6534, 0.4028, 0.7178], ["O", 0.8612, 0.6551, 0.9612], ["O", 0.6216, 0.6901, 0.7463], ["O", 0.6329, 0.3231, 0.6463], ["O", 0.5139, 0.9822, 0.6458], ["Al", 0.8997, 0.3017, 0.7131], ["O", 0.3425, 0.7788, 0.7506], ["Al", 0.1534, 0.2733, 0.9262], ["In", 0.6272, 0.156, 0.6752], ["In", 0.0735, 0.0073, 0.7581], ["O", 0.3189, 0.138, 0.9642], ["O", 0.471, 0.9321, 0.6991], ["O", 0.9988, 0.9564, 0.8065], ["In", 0.8994, 0.0692, 0.6766], ["O", 0.9497, 0.7866, 0.7463], ["O", 0.1736, 0.3464, 0.6461], ["Al", 0.7977, 0.8039, 0.7327], ["O", 0.6455, 0.8214, 0.6473], ["Al", 0.6894, 0.0115, 0.8361], ["O", 0.578, 0.0907, 0.8276], ["O", 0.7661, 0.1041, 0.707], ["Al", 0.1413, 0.5488, 0.8891], ["O", 0.0066, 0.7982, 0.8564], ["O", 0.1205, 0.3961, 0.7946], ["O", 0.5975, 0.9956, 0.7589], ["Al", 0.4797, 0.3433, 0.6649], ["O", 0.1587, 0.816, 0.6478], ["O", 0.03, 0.4738, 0.8552], ["Al", 0.5149, 0.5359, 0.8216], ["O", 0.6249, 0.3343, 0.79], ["O", 0.8281, 0.8428, 0.6941], ["Al", 0.0305, 0.6585, 0.9443], ["Al", 0.3284, 0.9923, 0.9493], ["O", 0.5353, 0.6748, 0.9098], ["O", 0.8214, 0.6909, 0.6478], ["Al", 0.7568, 0.5236, 0.7846], ["Al", 0.3399, 0.2031, 0.7196], ["O", 0.4088, 0.3959, 0.7961], ["In", 0.6645, 0.5023, 0.9362], ["O", 0.1591, 0.0459, 0.7111], ["O", 0.978, 0.9899, 0.9638], ["O", 0.484, 0.9948, 0.9652], ["In", 0.0519, 0.6618, 0.8346], ["O", 0.3969, 0.0978, 0.7461], ["O", 0.5145, 0.5248, 0.9625], ["O", 0.3323, 0.0971, 0.8605], ["O", 0.4494, 0.662, 0.8129], ["O", 0.4096, 0.0545, 0.9151], ["Al", 0.969, 0.6372, 0.7336], ["Al", 0.6667, 0.6787, 0.6695], ["In", 0.5331, 0.7842, 0.7743], ["O", 0.3562, 0.6727, 0.9636], ["O", 0.3476, 0.3694, 0.6963], ["O", 0.7079, 0.9992, 0.9101], ["O", 0.0084, 0.5093, 0.9638], ["Al", 0.2639, 0.3884, 0.7756], ["Al", 0.239, 0.6105, 0.7332], ["O", 0.8288, 0.8465, 0.9106], ["In", 0.1729, 0.1076, 0.8335], ["O", 0.151, 0.2824, 0.8471]]}, "definitions": "The barrier for holes is the channel's valence edge less the insulator's, and that for electrons is the insulator's conduction edge less the channel's. By our own rule, the glass's valence edge passes over one filled level for every 20 anions, which in oxides usually puts it 0.2 to 0.7 eV under the highest, and with nitrogen can put it further. Its conduction edge passes over up to as many empty levels that are spread over fewer than ten atoms.", "run_times": ["r²SCAN and HSE06 on the channel's crystal (8 atoms): 8 s on 16 vCPUs (Intel Xeon).", "melt, quench and vibrations of the glass with PET-MAD, 6 runs (125 atoms): 2,620 to 3,454 s each on 4 vCPUs (AMD EPYC).", "r²SCAN relaxation of the glass in the DFT code, 6 runs (125 atoms): 129 to 639 s each on 16 vCPUs (AMD EPYC, Intel Xeon).", "levels of the glass in the DFT code, once with HSE06 and twice with dielectric-dependent PBE0, 6 runs (125 atoms): 150 to 293 s each on 16 vCPUs (AMD EPYC, Intel Xeon).", "melt and quench of the insulator on the channel with PET-MAD, 10 runs (295 atoms): 730 to 3,241 s each on 16 vCPUs (AMD EPYC, Intel Xeon).", "r²SCAN relaxation of the stack in the DFT code, 10 runs (391 atoms): 128 to 475 s each on 16 vCPUs (AMD EPYC, Intel Xeon)."]}